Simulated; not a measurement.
{"formula": "Cs3TlNi2F9", "space_group": "P-3m1", "property": "band gap", "method": {"name": "HSE06, without phonons or spin–orbit coupling, but for the values that name the coupling", "program": "dft", "known_error": "In our tests on 44 magnetic insulators of 3d metals, HSE06 missed the measured gap, mostly an edge of absorption, by 0.7 eV on average, and was usually too wide."}, "notes": ["Whether the gap is direct is judged in the zone of the magnetic cell, which is twice as large as the crystal's primitive cell and folds its bands.", "HSE06 can hold up moments and open a false gap in a compound that is really a metal, as many with one d electron or a mixed valence are.", "That is with the moments along c, and is only an estimate, since a magnet's band edges may be other states in the two methods.", "The remaining notes are on the crystal's structure and ground state.", "r²SCAN+U can choose the wrong magnetic order, or give one to a crystal that really has none."], "caution": "The crystal's structure or ground state is in some doubt; see the notes after the results.", "structure": {"cell": {"a": 6.135, "c": 7.561}, "sites": [["Cs", "1a", 0, 0, 0], ["Cs", "2d", "1/3", "2/3", 0.3299], ["Tl", "1b", 0, 0, 0.5], ["Ni", "2d", "1/3", "2/3", 0.8497], ["F", "3e", 0.5, 0, 0], ["F", "6i", 0.182, 0.818, 0.6905]], "relaxed_in": "r²SCAN+U (U = 2.4 eV on Ni)", "starting_structure": "a calculated one from the Alexandria database"}, "values": {"band_gap_eV": 1.02, "gap_type": "indirect", "least_direct_gap_eV": 1.34, "band_gap_with_spin_orbit_eV": 1.02, "sizes_of_the_largest_moments_within_atomic_spheres_μB": {"Ni": 1.73, "Tl": 0.24}}, "ground_state": {"method": "r²SCAN+U", "program": "dft", "energy_above_hull_meV_per_atom": 57, "band_gap_eV": 0.24, "band_gap_with_spin_orbit_eV": 0.24, "magnetic_order": "antiferromagnetic"}, "notes_on_the_results": {"notes": ["Spin–orbit coupling doesn't change the gap in r²SCAN+U on this structure, and so is taken not to change HSE06's.", "The coupling changes the ground state's gap by at most a third, and on average narrows its direct gaps by under a third of the least one, so the bands are taken not to be inverted by it.", "The remaining notes are on the crystal's structure and ground state.", "The ground state's band edges weren't searched for again with spin–orbit coupling, so its gap with that may be too wide."]}, "run_times": {"this_property": ["HSE06 single point with band energies, 2 runs (30 atoms, 36 k-points, bands at 3 k-points, spin-polarised): 45 to 56 s each on 32 vCPUs (AMD EPYC)."]}}